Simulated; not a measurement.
{"formula": "La2Ni9In", "space_group": "Cmmm", "property": "magnetic moments under pressure", "method": {"name": "r²SCAN, from cells of slightly less and more volume with the shape and atoms relaxed, at 0 K", "program": "dft", "known_error": "In our tests of r²SCAN on three strongly magnetic metals, the net moment's fall with pressure was within 12% of the measured one in two of them, but three times too small in YFe₂, and in 29 crystals whose d ln m/d ln V was 1 or more, another meta-GGA found no magnetic order in half, and typically differed by a factor of two in the rest."}, "caution": "The crystal's structure or ground state is in some doubt; see the notes after the results.", "values": {"log_moment_slope_with_log_volume": 2.69, "hydrostatic_bulk_modulus_GPa": 135}, "structure": {"cell": {"a": 4.968, "b": 8.901, "c": 8.092}, "sites": [["La", "4k", 0, 0, 0.2277], ["Ni", "2b", 0.5, 0, 0], ["Ni", "4e", 0.25, 0.25, 0], ["Ni", "4f", 0.25, 0.25, 0.5], ["Ni", "8n", 0, 0.3168, 0.2443], ["In", "2c", 0.5, 0, 0.5]], "relaxed_in": "r²SCAN", "starting_structure": "a guess, made by putting other elements into another crystal's structure, and relaxing or resizing it with learned potentials"}, "ground_state": {"method": "r²SCAN", "program": "dft", "energy_above_hull_meV_per_atom": 26, "magnetic_order": "ferromagnetic"}, "notes_on_the_results": {"notes": ["With 2% less and more volume (steps of 0.02 in ln V), and the shape and atoms relaxed, in the same magnetic order, the pressure changes by +2.81 and −2.57 GPa, which is a bulk modulus of 135 GPa. Each 1% of volume changes a by 0.35%, b by 0.35% and c by 0.29%.", "The integral of the spin density's size, which is 0.25 μB per atom, changes by −5.34% when squeezed and by +5.44% when stretched, so d ln m/d ln V is 2.69. The net moment changes by −0.080 and +0.082 μB per formula unit.", "The remaining notes are on the crystal's structure and ground state.", "DFT often gives a metal weak moments that the real one lacks, so this one's may not be real."]}, "run_times": {"this_property": ["r²SCAN relaxation in a fixed cell, 6 runs (12 atoms, 480 k-points, spin-polarised): from 41 s (2 steps) to 2.2 min (4 steps) on 16 vCPUs (Intel Xeon), summing to 8.5 min."]}}